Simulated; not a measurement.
{"formula": "TiMoGa6", "space_group": "P4/mmm", "property": "orbital make-up of the electronic states", "method": {"name": "r²SCAN, with Löwdin's projections of the states", "program": "our DFT code", "known_error": "In our tests on 61 crystals, our DFT code and VASP agreed within 0.05 eV on a centre and 1 point on a share nine times in ten, but another choice of orbitals often changes a share by 10 to 60% of itself, and typically moves a centre by 0.1 eV, or by 0.3 for an early metal's d and 0.7 for a metal's p."}, "notes": ["Our DFT code projects the states on free atoms' orbitals, made orthogonal by Löwdin's method, and our own script averages over energy, so counts and shares are approximate.", "A shell's centre is the mean energy of the middle 80% of its filled states, over all its element's atoms, and its marks are the means around their 10% and 90% points. Its count includes its share of the bonds, so a formally empty shell has one too.", "Energies are from the Fermi level, and states are counted down to −17 eV. A shell may have gaps between its marks, so its centre is a mean and needn't be a level. Weight in a distant band can pull a mark far out, and the centre too.", "Densities of states are of both spins, and are converged to about 5%, except beside narrow peaks and in dips. Those at the Fermi level are averaged over about 0.1 eV, so beside a steep edge they take in its tail.", "The rest of the states lies in shells that aren't named, such as most elements' outer s, or in no orbital, as between the atoms. Most metals' empty p shells aren't projected on, so their neighbours' counts and shares take in part of that weight."], "values": {"filled_shells": {"Ti 3d": {"electrons_per_atom": 3.2, "centre_eV": -1.9, "lower_mark_eV": -5.5, "upper_mark_eV": -0.4}, "Mo 4d": {"electrons_per_atom": 5.5, "centre_eV": -2.78, "lower_mark_eV": -6.3, "upper_mark_eV": -0.9}, "Ga 4s": {"electrons_per_atom": 1.0, "centre_eV": -7.1, "lower_mark_eV": -11.1, "upper_mark_eV": -2.9}, "Ga 4p": {"electrons_per_atom": 2.1, "centre_eV": -4.64, "lower_mark_eV": -9.7, "upper_mark_eV": -1.5}}, "states_at_the_fermi_level_per_eV_per_atom": 0.38, "mean_states_per_eV_per_atom_in_ranges_from_the_fermi_level": {"−1.5 to 0 eV": 0.33, "−0.3 to 0 eV": 0.26, "0 to 0.3 eV": 0.43, "0 to 1.5 eV": 0.47}, "shares_at_the_fermi_level_percent": {"Mo 4d": 37, "Ti 3d": 35, "Ga 4p": 22, "Ga 4s": 4, "the rest": 2}, "states_at_the_fermi_level_per_eV_per_atom_of_its_element": {"Ti 3d": 1.08, "Mo 4d": 1.12, "Ga 4s": 0.021, "Ga 4p": 0.11}}, "structure": {"cell": {"a": 3.75, "c": 8.588}, "sites": [["Ti", "1a", 0, 0, 0], ["Mo", "1d", 0.5, 0.5, 0.5], ["Ga", "1b", 0, 0, 0.5], ["Ga", "1c", 0.5, 0.5, 0], ["Ga", "4i", 0, 0.5, 0.2472]], "relaxed_in": "r²SCAN", "starting_structure": "a calculated one, made by putting other elements into a structure from the Materials Project or the Crystallography Open Database and relaxing it with the learned potential PET-OMat"}, "ground_state": {"method": "r²SCAN", "program": "our DFT code", "energy_above_hull_meV_per_atom": 35, "magnetic_order": "none"}, "notes_on_the_results": {"notes": ["Within 1.5 eV of the Fermi level the density of states, per eV and atom and averaged over about 0.1 eV, is highest (0.65) at the upper end of that range. Within 1.5 eV of the Fermi level it is lowest (0.18) at −0.45 eV."]}, "run_times": {"this_property": ["Our DFT code, r²SCAN single point with density of states (8 atoms, 400 k-points, 2,592-point k-mesh for the density of states): 15 s on 16 vCPUs (AMD EPYC)."]}}